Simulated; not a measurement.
{"formula": "MgSn2F6", "space_group": "P2_1/c", "property": "Bader charges", "method": {"name": "r²SCAN, with Bader's analysis of the density", "program": "our DFT code", "known_error": "In our tests on over 100 crystals, our DFT code's and VASP's mean charges of an element differed by 0.01 e in the median, and by about 0.3 e at most, in perchlorates, where our DFT code's match a calculation with all the electrons."}, "notes": ["A Bader charge is not an oxidation state: in a salt it's usually smaller, and in an alloy it also counts how the atoms share the space.", "Our own script averages the atoms' charges, and gives any maximum of the density on a bond between two like atoms of a non-metal or metalloid to those atoms.", "The values leave out spin–orbit coupling.", "The remaining notes are on the crystal's structure and ground state.", "The gap of a halide in r²SCAN is typically 25 to 35% too narrow, by our tests."], "values": {"mean_charges_e": {"Mg": 1.79, "Sn": 1.58, "F": -0.83}, "mean_basin_volumes_Å3": {"Mg": 4.4, "Sn": 27.1, "F": 16.3}}, "structure": {"cell": {"a": 5.533, "b": 7.756, "c": 9.393, "beta": 124.01}, "sites": [["Mg", "2a", 0, 0, 0], ["Sn", "4e", 0.2648, 0.1197, 0.7411], ["F", "4e", 0.1799, 0.1169, 0.2239], ["F", "4e", 0.2978, 0.6848, 0.6088], ["F", "4e", 0.2715, 0.1313, 0.9657]], "relaxed_in": "r²SCAN", "starting_structure": "a calculated one from the Alexandria database"}, "ground_state": {"method": "r²SCAN", "program": "our DFT code", "energy_above_hull_meV_per_atom": 24, "magnetic_order": "none"}, "notes_on_the_results": {"notes": ["The basins leave out 6% of the cell, where the density is under 0.001 electrons per bohr³.", "The remaining notes are on the crystal's structure and ground state.", "An estimate puts this formula's other structure higher. It rests on a stored DFT result in our DFT code's r²SCAN+rVV10, shifted by a fit to the scale of our DFT code's r²SCAN. Only the shift depends on a structure that a learned potential relaxed."]}, "run_times": {"this_property": ["Our DFT code, r²SCAN single point with Bader charges (18 atoms, 120 k-points): 12 s on 16 vCPUs (AMD EPYC)."]}}